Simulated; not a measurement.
{"material": "amorphous Sc₀.₅Si₀.₅O₁.₅N₀.₁₇ on GaN", "family": "amorphous insulators on GaN and silicon carbide", "design": {"channel": "GaN", "host": "Sc", "guest": "Si", "share": 0.5, "nitrogen": 0.1}, "what": "band alignment of amorphous Sc₀.₅Si₀.₅O₁.₅N₀.₁₇ on GaN(0001)", "method": "The line-up is the mean of 10 stacks in r²SCAN, and the insulator's edges are the median of 6 vibrating cells in dielectric-dependent PBE0. All were quenched with the learned potential PET-MAD. The channel's edges are HSE06's, with spin–orbit coupling. The code is our DFT code, but for the channel's lattice and spin–orbit shift and the permittivity, which are VASP's. The interfaces are abrupt, with no interlayer. A stack has a gap if r²SCAN gives it over 0.3 eV at its one k-point. The others are averaged in, and the barriers are unsound if they are the majority. The optical permittivity is from r²SCAN in VASP.", "check_against_measurements": {"summary": "Barriers for holes were compared with 18 photoemission values from three groups, mostly of simple oxides on GaN. A change of insulator within one group's values was 0.63 eV off, against 1.03 eV for predicting no change, but among the metal oxides alone it was hardly better than predicting no change. Barriers for electrons failed the same check (1.6 eV off, no better than no change), and oxynitrides, the interface's own dipole and the other properties are unchecked.", "properties": {"barrier for holes": {"bar": "missed, with an error in a change of 0.63 eV, where 0.5 was allowed and predicting no change gives 1.03", "least_change_taken_as_resolved": "0.65 eV"}}, "failed": {"barrier for electrons": "an error in a change of 1.63 eV, against a bar of 0.50 and 1.60 for predicting no change"}}, "known_limit": "Against 12 measured cases on GaN and SiC, ten of this method's conduction edges were within about 0.8 eV, as often high as low. MgO's was about 3 eV too low, and that of an oxide of Al and Ti 1.5 eV too high. So a change in the barrier for electrons between insulators was no better than predicting none.", "caveats": ["By our own rule, a cell is partly crystallised if its cations' strongest Bragg peak is over half a perfect crystal's. Glassy ones have 0.15 to 0.4 of it, and some lie between.", "The hybrid's gaps of these glasses can miss those of real films by about 2 eV either way. Silica's is 9.9 eV against a measured 8.9 (Afanas'ev and Stesmans, 2000), and MgO's barriers on GaN are 2.3 eV for holes and 0.1 for electrons, against a measured 1.2 and 2.8 (Supardan and colleagues, 2019)."], "against_photoemission": "This very pair wasn't compared. In the check's SiO₂ on GaN, the barrier for holes is within 0.1 eV of the median of 2 series of measurements (whose values span 1.2 eV). Nitrogen moves the valence edge, and this design may miss by another amount.", "percent_of_stacks_with_a_gap": 100.0, "channel_gap_ev": 3.154, "values": {"electron_barrier_ev": 2.803, "hole_barrier_ev": 0.619, "insulator_gap_ev": 6.576, "density_g_cm3": 2.927, "optical_permittivity": 3.142}, "standard_errors_of_sampling": {"electron_barrier_ev": 0.129, "hole_barrier_ev": 0.15, "insulator_gap_ev": 0.128, "density_g_cm3": 0.014, "optical_permittivity": 0.021}, "partly_crystallised_but_counted_with_the_rest": {"stacks": "0 of 10", "cells_of_the_glass": "0 of 6"}, "definitions": "The barrier for holes is the channel's valence edge less the insulator's, and that for electrons is the insulator's conduction edge less the channel's. By our own rule, the glass's valence edge passes over one filled level for every 20 anions, which in oxides usually puts it 0.2 to 0.7 eV under the highest, and with nitrogen can put it further. Its conduction edge passes over up to as many empty levels that are spread over fewer than ten atoms.", "run_times": ["r²SCAN and HSE06 on the channel's crystal in our DFT code (4 atoms): 11 s on 16 vCPUs (Intel Xeon).", "melt, quench and vibrations of the glass with PET-MAD, 6 runs (112 atoms): 2,454 to 2,756 s each on 4 vCPUs (AMD EPYC).", "r²SCAN relaxation of the glass in our DFT code, 6 runs (112 atoms): 258 to 457 s each on 16 vCPUs (Intel Xeon).", "levels of the glass in our DFT code, once with HSE06 and twice with dielectric-dependent PBE0, 6 runs (112 atoms): 338 to 766 s each on 16 vCPUs (Intel Xeon).", "melt and quench of the insulator on the channel with PET-MAD, 10 runs (294 atoms): 1,019 to 3,264 s each on 16 vCPUs (AMD EPYC, Intel Xeon).", "r²SCAN relaxation of the stack in our DFT code, 10 runs (384 atoms): 346 to 936 s each on 16 vCPUs (Intel Xeon)."]}